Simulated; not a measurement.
{"formula": "C6H4MoN6O8Zn2", "space_group": "I-42m", "property": "piezoelectric response", "method": {"name": "r²SCAN+rVV10, from the Berry phases and stresses of strained cells, the Born charges and the vibrations at Γ, at 0 K, with the response to a field in r²SCAN", "program": "dft", "known_error": "In our tests of r²SCAN on three crystals like wurtzite, d₃₃ was 2 to 20% from the measured one, and a soft crystal's coefficients, or those whose electrons' and atoms' parts largely cancel, can be much further off."}, "notes": ["The H nuclei's zero-point motion is left out, and can change the response greatly where a hydrogen bond is short or a group of atoms turns easily.", "The coefficients are the independent ones of one domain, in Voigt's notation, with x along a and y in the plane of a and b. e is for a held strain, and d for a free crystal. Both change sign in the inverted crystal.", "The remaining notes are on the crystal's structure and ground state.", "The gap in r²SCAN+rVV10 is typically 20 to 30% too narrow, by our tests."], "caution": "Some of these results are doubtful; see the notes after them.", "values": {"largest_longitudinal_e_C_per_m2": 0.03, "largest_longitudinal_d_pC_per_N": null, "largest_shear_d_pC_per_N": 6.6, "size_of_hydrostatic_d_pC_per_N": 0.0, "largest_longitudinal_g_mV_m_per_N": null, "largest_thickness_coupling_k2_percent": 0.3, "largest_shear_thickness_coupling_k2_percent": 0.7, "largest_clamped_film_e31f_C_per_m2": 0.09, "largest_harvesting_figure_GPa": 0.26, "e_C_per_m2": {"e14": 0.0, "e36": 0.08}, "d_pC_per_N": null, "elastic_constants_GPa": {"C11": 25.9, "C12": 22.3, "C13": 1.1, "C33": 2.8, "C44": 2.9, "C66": 12.5}}, "structure": {"cell": {"a": 13.577, "c": 9.349}, "sites": [["Zn", "8f", 0.3052, 0, 0], ["Mo", "4d", 0, 0.5, 0.25], ["C", "8i", 0.1655, 0.1655, 0.0029], ["C", "16j", 0.1621, 0.2345, 0.7986], ["O", "16j", 0.0424, 0.4017, 0.1433], ["O", "16j", 0.0744, 0.1881, 0.2034], ["N", "8i", 0.141, 0.141, 0.1456], ["N", "16j", 0.1188, 0.2357, 0.9294], ["H", "16j", 0.1392, 0.2842, 0.7149]], "relaxed_in": "r²SCAN+rVV10", "starting_structure": "a measured one from the Crystallography Open Database"}, "ground_state": {"method": "r²SCAN+rVV10", "program": "dft", "energy_above_hull_meV_per_atom": 407, "magnetic_order": "none"}, "notes_on_the_results": {"notes": ["Strain coefficients, for a free crystal, as calculated but too unsure to count: d₁₄ = −1.4 and d₃₆ = 6.6 pC/N.", "The longitudinal e is largest in size along (x, y, z) = (0.58, 0.58, 0.58), at +0.03 C/m². Of that, −0.04 comes from the electrons with the atoms held, and +0.07 from the atoms' shifts.", "A plate's most nearly longitudinal thickness vibration has a coupling k² of up to 0.3%, with the plate's normal along (x, y, z) = (0.35, 0.40, 0.85). Along it, the static permittivity with the cell held is 3.7, and the stiffness against stretching is 7 GPa. A shear thickness vibration's k² is up to 0.7%, with the normal along (x, y, z) = (0.56, 0.00, 0.83). Its motion is along (x, y, z) = (0.00, 1.00, 0.00), with an e of 0.04 C/m² in size and a stiffness at zero field of 5.9 GPa. The static permittivity along that normal is 3.7.", "In a film that its substrate holds in the plane, the transverse coefficient e₃₁,f, which is the charge on its faces for a stretch in the plane, is up to 0.09 C/m² in size, with the film's normal along (x, y, z) = (0.25, 0.25, 0.94). With that normal, e₃₁,f is −0.09 C/m² for a stretch along (x, y, z) = (0.71, −0.71, 0.00), against +0.03 for one across that. Of the −0.09, +0.02 comes from the electrons with the atoms held, and −0.11 from the atoms' shifts, to which the vibration at 859 cm⁻¹ (78% O and 17% Mo, by kinetic energy) gives −0.10. The harvesting figure e₃₁,f²/ε is up to 0.26 GPa, with the normal along (x, y, z) = (0.24, 0.24, 0.94), where the film's relative permittivity is 3.6.", "The strain coefficients d are too unsure to count one by one, since together they would change by more than a quarter with C₁₁, C₂₂, … C₆₆ each 1 GPa stiffer and the vibrations stiffer by their likely error. Most of that change comes from the vibrations, the lowest of which is at 32 cm⁻¹. So stiffened, the largest longitudinal d would be 2.2 pC/N and a plate's largest voltage coefficient g would be 65.3 mV m/N. The largest shear coefficient is less sensitive, and is 6.6 pC/N in size, with the field along c. The crystal isn't polar, so an equal pressure on all sides gives no polarisation.", "No total e here reaches 0.1 C/m², and two programs' values can differ by 0.02 C/m², so e and the figures that follow from it are rough.", "Those oversensitive figures came out as follows: the largest longitudinal d 0.7 pC/N and a plate's largest g 21.3 mV m/N.", "The lowest vibration at Γ, at 32 cm⁻¹, is too near zero to tell whether the crystal would distort.", "The remaining notes are on the crystal's structure and ground state.", "The crystal's relaxation moved far from the starting structure.", "Its volume ends 7% smaller and its cell's c ends 7% shorter than in the measured structure from which it began."]}, "run_times": {"this_property": ["r²SCAN+rVV10 finite-difference Γ-point phonons with their ground state (54 atoms, 3×3×3 k-mesh): 22 min on 16 vCPUs (Intel Xeon).", "r²SCAN DFPT permittivity and Born charges with their ground state (54 atoms, 3×3×3 k-mesh, further k-points of its own for the field's response): 48 s on 16 vCPUs (Intel Xeon).", "r²SCAN+rVV10 single point with Berry-phase polarisation, 5 runs (54 atoms, 3×3×3 k-mesh): 21 to 39 s each on 16 vCPUs, summing to 2.3 min.", "Together these used 6.6 vCPU-hours."]}}